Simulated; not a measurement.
{"formula": "Ti4NbC4", "space_group": "I4/m", "property": "optical response and colour of a metal", "method": {"name": "r²SCAN", "program": "dft", "known_error": "In our tests on 21 metals, its reflectance near 633 nm missed the measured one by 4 percentage points in the median, but by 19 to 28 in copper, TiN and AuAl₂, and in an earlier test by 38 in VN."}, "notes": ["The spectrum is that of independent particles, without local fields or spin–orbit coupling. The free electrons' damping isn't calculated, but taken as 0.1 eV. The transitions between bands are smeared by 0.1 eV, and their lifetimes, which would smooth peaks and dips, are left out.", "A reflectance is a flat surface's at normal incidence, and the colour is that of its mirror reflection in daylight. They and ε are means over polarisations. The film is free-standing and has that mean ε, and the sunlight is AM1.5G. The sphere is far smaller than the wavelength, and a value for a range is a mean over photon energy. The dip is the lowest clear local minimum from 390 to 750 nm, and its place is only rough.", "The lowest plasmon is taken as the first energy at which ε₁ rises through zero with an ε₂ under 2, or under 5 if that zero is sharp. The strongest peak of energy loss can lie far higher. Over 8 eV ε₁ often grazes zero, so the plasmon can be many eV wide, and another zero could have counted. Its energy hasn't been tested against measurement."], "structure": {"cell": {"a": 6.932, "c": 4.303}, "sites": [["Ti", "8h", 0.1848, 0.3889, 0], ["Nb", "2a", 0, 0, 0], ["C", "8h", 0.099, 0.7005, 0]], "relaxed_in": "r²SCAN", "starting_structure": "a calculated one from the Alexandria database"}, "values": {"unscreened_plasma_energy_of_free_electrons_eV": 3.66, "least_unscreened_plasma_energy_over_polarisations_eV": 3.16, "polarisation_of_plasmon_and_onset": "across c", "lowest_plasmon_eV": 21.75, "interband_onset_eV": null, "reflectance_percent": {"450 nm": 44, "550 nm": 46, "633 nm": 56, "650 nm": 55}, "permittivity_at_633_nm": {"ε1": 0.86, "ε2": 24}, "dip_in_reflectance": {"wavelength_nm": 720, "reflectance_percent": 52}, "interband_ε2": {"0.5 eV": 34, "0.75 eV": 20, "1 eV": 22, "1.25 eV": 29, "1.5 eV": 25, "2 eV": 23, "3 eV": 13, "5 eV": 11}, "colour_CIELAB": {"L*": 75, "a*": 6, "b*": 5, "C*": 8}, "sunlight_absorbed_by_an_opaque_piece_percent": 48, "daylight_through_a_10_nm_film_percent": 28, "width_of_hyperbolic_range_eV": 0.0, "absorption_of_a_small_sphere_in_water_um2_per_um3": {"400 to 700 nm": 14, "700 to 1350 nm": 4.8}, "mean_interband_ε2_from_800_to_2500_nm": 25}, "ground_state": {"method": "r²SCAN", "program": "dft", "energy_above_hull_meV_per_atom": 41, "magnetic_order": "none"}, "notes_on_the_results": {"notes": ["The free electrons' plasma energy is 3.66 eV (3.9 across c and 3.2 along c). The plasmon is given for light polarised across c, where the crystal conducts best. That polarisation's ε₁ first rises through zero at 0.84 eV, but with an ε₂ of 26 that is too damped to count as a plasmon. The lowest zero that is sharp, or has little loss, is the plasmon at 21.75 eV.", "Up to 8 eV, the mean ε₂ of the transitions between bands has a local peak of 28 at 1.3 eV. For light polarised across c, the ε₂ of the transitions between bands is already over 1 at 0.3 eV, the lowest energy that is looked at, so no onset is given. A clear window, in which it stays under 1 just above the plasmon, is looked for only where the plasmon lies under 5 eV.", "At 633 nm, depending on the polarisation, it reflects 55% across c and 58% along c, a contrast of 3 points.", "The absorption of a small sphere of it in water has no strong, clear peak between 0.5 and 5 eV, but rises to 41 μm² per μm³ by 5 eV. The sphere's plasmon needs ε₁ near −3.5 and a small ε₂.", "From 3.80 eV to 4.32 eV, ε₁ is negative for one polarisation and positive for another, and that is the widest of several such stretches. But to count as hyperbolic it has to be larger in size than ε₂ in both, and no such range is 0.05 eV wide. Within that stretch it comes nearest at 4.12 eV, where ε is 1.6 + 12i across c and −1.2 + 11i along c."]}, "run_times": {"this_property": ["r²SCAN single point with independent-particle optics (9 atoms, 640 k-points, 60 empty bands): 18 min on 4 vCPUs (AMD EPYC)."]}}